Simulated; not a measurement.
{"material": "amorphous Ta₀.₈Mg₀.₂O₂.₂ on SiGe₃", "family": "amorphous insulators on silicon, germanium and other cubic channels", "design": {"channel": "SiGe3", "host": "Ta", "guest": "Mg", "share": 0.2, "nitrogen": 0}, "what": "one cell of amorphous Ta₀.₈Mg₀.₂O₂.₂", "formula": "Mg6Ta24O66", "method": "Quenched from the melt with the learned potential PET-MAD, which also gave the vibrations, and relaxed with its cell in r²SCAN (our DFT code). The gap with vibrations is from one snapshot, so its difference from the gap at rest is noisy. A gap is at Γ. It passes over one filled level for every 20 anions, and up to as many empty ones that are spread over fewer than ten atoms. The optical permittivity is from r²SCAN in VASP.", "check_against_measurements": {"summary": "This method failed its check, against internal photoemission from one group on 12 channels and photoemission from seven groups on silicon. Between channels, a change in the insulator's conduction edge over the channel's valence edge was 0.68 eV off (root mean square), where 0.5 was allowed and predicting no change gives 0.70. A change of insulator was 0.69 eV off for electrons, against 0.64, and 0.87 for holes, against 0.92. Without silica, both were about twice as far off as predicting no change. Against internal photoemission, the conduction edges of insulators other than silica lay 0.5 eV too low on silicon, on average, and 0.5 eV too high on germanium. Barriers for holes were 0.7 eV too high on average, and Al₂O₃'s and HfO₂'s on silicon 0.9 to 2.3 eV too high. Nine of the alloy channels weren't compared, SiGe among them. The channel's gap, which the barrier for electrons subtracts, is unchecked, as are the density, the permittivity and the bonds.", "properties": {}}, "caveats": ["By our own rule, a cell is partly crystallised if its cations' strongest Bragg peak is over half a perfect crystal's. Glassy ones have 0.15 to 0.4 of it, and some lie between.", "The hybrid's gaps of these glasses can miss those of real films by about 2 eV either way. Silica's is 9.9 eV against a measured 8.9 (Afanas'ev and Stesmans, 2000)."], "quench_ps": 14.1, "partly_crystallised": false, "density_g_cm3": 6.985, "optical_permittivity_zz": 4.025, "gap_ev": {"r2scan": 3.935, "hse06": 5.003, "dielectric_dependent_pbe0": 5.756, "dielectric_dependent_pbe0_with_vibrations": 5.676}, "cations": {"Mg": {"anions_around": 5.167, "median_bond_angstrom": 2.054}, "Ta": {"anions_around": 5.917, "median_bond_angstrom": 1.975}}, "largest_force_left_ev_angstrom": 0.066, "structure_from_learned_potential": {"lattice_angstrom": [[11.102, 0.0, 0.0], [0.0, 11.102, 0.0], [0.0, 0.0, 11.102]], "sites_fractional": [["O", 0.922, 0.1284, 0.5413], ["Ta", 0.3732, 0.3653, 0.8773], ["O", 0.8673, 0.5546, 0.0681], ["O", 0.5801, 0.0569, 0.339], ["Ta", 0.8127, 0.0159, 0.6437], ["O", 0.4388, 0.6546, 0.3852], ["O", 0.099, 0.6209, 0.9129], ["Ta", 0.2491, 0.5644, 0.6292], ["O", 0.6733, 0.0322, 0.9214], ["O", 0.0854, 0.8533, 0.9883], ["O", 0.5352, 0.2752, 0.2531], ["O", 0.2245, 0.6276, 0.2859], ["O", 0.721, 0.2351, 0.439], ["O", 0.0326, 0.4806, 0.4251], ["Ta", 0.4998, 0.7164, 0.7103], ["Ta", 0.7153, 0.8416, 0.9441], ["O", 0.2497, 0.0617, 0.6637], ["O", 0.8901, 0.5575, 0.7485], ["Ta", 0.2075, 0.7589, 0.889], ["O", 0.1299, 0.1582, 0.4375], ["O", 0.9081, 0.1154, 0.8607], ["O", 0.4584, 0.8511, 0.6106], ["Ta", 0.0321, 0.8201, 0.5911], ["Ta", 0.809, 0.1285, 0.0123], ["Ta", 0.2878, 0.0688, 0.8251], ["O", 0.3162, 0.699, 0.9963], ["O", 0.445, 0.7521, 0.1602], ["O", 0.265, 0.4778, 0.4811], ["O", 0.1113, 0.93, 0.4957], ["O", 0.3011, 0.7044, 0.7482], ["O", 0.8205, 0.9161, 0.7867], ["O", 0.8794, 0.9529, 0.0167], ["Ta", 0.3369, 0.7658, 0.2842], ["Mg", 0.7151, 0.5776, 0.174], ["O", 0.1564, 0.6991, 0.5635], ["Ta", 0.1752, 0.4775, 0.3313], ["O", 0.9739, 0.4082, 0.9428], ["O", 0.6281, 0.6681, 0.6006], ["Ta", 0.6102, 0.1737, 0.835], ["O", 0.4558, 0.0937, 0.8238], ["O", 0.0721, 0.4468, 0.1888], ["O", 0.8415, 0.8263, 0.2595], ["O", 0.4942, 0.611, 0.8563], ["O", 0.4373, 0.2625, 0.0276], ["Ta", 0.7146, 0.9446, 0.2553], ["O", 0.1007, 0.4851, 0.661], ["O", 0.8519, 0.7358, 0.9244], ["O", 0.8247, 0.4298, 0.5436], ["Ta", 0.5559, 0.5706, 0.4686], ["Ta", 0.4773, 0.6319, 0.0255], ["Ta", 0.9285, 0.3917, 0.1247], ["O", 0.3715, 0.9074, 0.3834], ["O", 0.9276, 0.6817, 0.5247], ["O", 0.7424, 0.0957, 0.1606], ["O", 0.6913, 0.6002, 0.3677], ["Mg", 0.041, 0.2449, 0.8777], ["Ta", 0.4376, 0.3677, 0.1546], ["O", 0.9396, 0.2787, 0.2949], ["Ta", 0.9616, 0.1287, 0.3593], ["O", 0.7847, 0.4168, 0.2136], ["Ta", 0.5648, 0.2261, 0.415], ["Mg", 0.1963, 0.9869, 0.3513], ["O", 0.5395, 0.5121, 0.1474], ["O", 0.6411, 0.6849, 0.0245], ["Ta", 0.9873, 0.9494, 0.8723], ["Mg", 0.7853, 0.7541, 0.4307], ["O", 0.431, 0.5811, 0.611], ["Mg", 0.0181, 0.8812, 0.1606], ["Ta", 0.9382, 0.5799, 0.9081], ["Ta", 0.0943, 0.1211, 0.6023], ["O", 0.0478, 0.0331, 0.2516], ["O", 0.1985, 0.85, 0.2334], ["O", 0.2982, 0.9099, 0.8759], ["O", 0.3699, 0.4765, 0.0121], ["Ta", 0.5212, 0.9555, 0.4809], ["O", 0.6636, 0.9716, 0.5807], ["O", 0.6299, 0.8486, 0.3835], ["Ta", 0.9507, 0.5228, 0.5833], ["O", 0.7106, 0.1555, 0.7056], ["O", 0.6001, 0.8124, 0.8217], ["O", 0.6597, 0.8875, 0.1023], ["O", 0.0647, 0.8076, 0.7656], ["Mg", 0.8116, 0.3755, 0.3808], ["O", 0.1198, 0.0641, 0.8889], ["O", 0.869, 0.882, 0.5437], ["O", 0.2568, 0.2407, 0.877], ["O", 0.5375, 0.4011, 0.4594], ["O", 0.0036, 0.9922, 0.6886], ["O", 0.8253, 0.034, 0.3577], ["O", 0.2992, 0.4592, 0.7644], ["O", 0.942, 0.2266, 0.0656], ["O", 0.2973, 0.374, 0.2488], ["O", 0.7068, 0.2561, 0.9522], ["O", 0.0764, 0.246, 0.7009], ["O", 0.5178, 0.3235, 0.8024], ["O", 0.476, 0.1211, 0.5237]]}, "structure_after_r2scan": {"lattice_angstrom": [[10.662, 0.011, 0.481], [0.011, 11.226, -0.126], [0.481, -0.126, 11.035]], "sites_fractional": [["O", 0.9286, 0.1271, 0.5389], ["Ta", 0.362, 0.3807, 0.866], ["O", 0.8624, 0.5527, 0.0642], ["O", 0.5834, 0.054, 0.3397], ["Ta", 0.8103, 0.0224, 0.6495], ["O", 0.4419, 0.6405, 0.4063], ["O", 0.0958, 0.6301, 0.9087], ["Ta", 0.2498, 0.571, 0.6207], ["O", 0.6548, 0.0541, 0.9359], ["O", 0.0794, 0.8604, 0.9908], ["O", 0.5341, 0.2602, 0.241], ["O", 0.2196, 0.5992, 0.3057], ["O", 0.7282, 0.2362, 0.4384], ["O", 0.007, 0.4391, 0.45], ["Ta", 0.5019, 0.7192, 0.7129], ["Ta", 0.7088, 0.8401, 0.9476], ["O", 0.2568, 0.0609, 0.6556], ["O", 0.8493, 0.5318, 0.7599], ["Ta", 0.2088, 0.7648, 0.8933], ["O", 0.1477, 0.1621, 0.426], ["O", 0.9056, 0.1161, 0.8575], ["O", 0.458, 0.8527, 0.6178], ["Ta", 0.0445, 0.8267, 0.5867], ["Ta", 0.7978, 0.1357, 0.0126], ["Ta", 0.2905, 0.0702, 0.8163], ["O", 0.3181, 0.7109, 0.9984], ["O", 0.4357, 0.7199, 0.1798], ["O", 0.2533, 0.4603, 0.4885], ["O", 0.1208, 0.9397, 0.4882], ["O", 0.3047, 0.7034, 0.7457], ["O", 0.8111, 0.9192, 0.7887], ["O", 0.8577, 0.9547, 0.0065], ["Ta", 0.3315, 0.7415, 0.3177], ["Mg", 0.7074, 0.5748, 0.177], ["O", 0.1873, 0.7132, 0.5396], ["Ta", 0.1666, 0.4503, 0.3397], ["O", 0.9891, 0.412, 0.9361], ["O", 0.6417, 0.6841, 0.5946], ["Ta", 0.6024, 0.1963, 0.8501], ["O", 0.4618, 0.1012, 0.8092], ["O", 0.0666, 0.4552, 0.1956], ["O", 0.8588, 0.8278, 0.2431], ["O", 0.4926, 0.6003, 0.8538], ["O", 0.4534, 0.2593, 0.0036], ["Ta", 0.7264, 0.941, 0.2536], ["O", 0.0786, 0.5367, 0.668], ["O", 0.8518, 0.7352, 0.9155], ["O", 0.7649, 0.48, 0.5271], ["Ta", 0.5766, 0.5581, 0.4745], ["Ta", 0.4712, 0.6215, 0.0251], ["Ta", 0.9331, 0.3919, 0.1197], ["O", 0.3761, 0.8993, 0.3904], ["O", 0.9361, 0.679, 0.533], ["O", 0.7507, 0.0962, 0.1706], ["O", 0.6937, 0.619, 0.3535], ["Mg", 0.046, 0.2446, 0.8753], ["Ta", 0.4442, 0.3526, 0.1439], ["O", 0.9532, 0.2696, 0.2839], ["Ta", 0.976, 0.1247, 0.3517], ["O", 0.7855, 0.4146, 0.2217], ["Ta", 0.5687, 0.2226, 0.4072], ["Mg", 0.2172, 0.9826, 0.3377], ["O", 0.5427, 0.4957, 0.1344], ["O", 0.637, 0.6825, 0.0222], ["Ta", 0.9847, 0.9517, 0.8701], ["Mg", 0.777, 0.7572, 0.4521], ["O", 0.4456, 0.5717, 0.6196], ["Mg", 0.0367, 0.8664, 0.1756], ["Ta", 0.9333, 0.5741, 0.9017], ["Ta", 0.1047, 0.1254, 0.5931], ["O", 0.0752, 0.0306, 0.2399], ["O", 0.1947, 0.8234, 0.2562], ["O", 0.3033, 0.9131, 0.8634], ["O", 0.3559, 0.4699, 0.0192], ["Ta", 0.5155, 0.9603, 0.489], ["O", 0.6614, 0.9865, 0.5851], ["O", 0.6373, 0.8554, 0.3915], ["Ta", 0.9171, 0.5263, 0.5915], ["O", 0.7191, 0.1671, 0.7184], ["O", 0.5866, 0.8129, 0.8322], ["O", 0.6485, 0.8866, 0.1103], ["O", 0.071, 0.8144, 0.7606], ["Mg", 0.8287, 0.3748, 0.3863], ["O", 0.1176, 0.067, 0.8933], ["O", 0.8769, 0.8804, 0.5475], ["O", 0.2552, 0.2461, 0.8715], ["O", 0.5374, 0.3966, 0.4417], ["O", 0.0088, 0.9959, 0.6857], ["O", 0.8379, 0.0273, 0.3581], ["O", 0.2779, 0.4635, 0.7586], ["O", 0.9453, 0.2305, 0.0545], ["O", 0.29, 0.3521, 0.2465], ["O", 0.7085, 0.2737, 0.9642], ["O", 0.0815, 0.2526, 0.6926], ["O", 0.5172, 0.339, 0.7874], ["O", 0.4697, 0.1289, 0.5246]]}, "run_times": ["r²SCAN and HSE06 on the channel's crystal in our DFT code (8 atoms): 227 s on 16 vCPUs (AMD EPYC).", "melt, quench and vibrations of the glass with PET-MAD, 6 runs (96 atoms): 1,979 to 2,067 s each on 4 vCPUs (AMD EPYC).", "r²SCAN relaxation of the glass in our DFT code, 6 runs (96 atoms): 147 to 316 s each on 16 vCPUs (AMD EPYC).", "levels of the glass in our DFT code, once with HSE06 and twice with dielectric-dependent PBE0, 6 runs (96 atoms): 260 to 437 s each on 16 vCPUs (AMD EPYC, Intel Xeon).", "melt and quench of the insulator on the channel with PET-MAD, 10 runs (232 atoms): 490 to 1,484 s each on 16 vCPUs (AMD EPYC, Intel Xeon).", "r²SCAN relaxation of the stack in our DFT code, 10 runs (232 atoms): 252 to 480 s each on 16 vCPUs (AMD EPYC, Intel Xeon)."]}